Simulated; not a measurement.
{"title": "The residual resistivity of RhAl (CsCl type) with Si on sites of Al, 11.8 for each 100 of all its sites, which is 24% of its Al sites", "composition, at.%": {"Rh": 50.0, "Al": 38.2, "Si": 11.8}, "the perfect crystal": "RhAl (CsCl type), Pm-3m (221)", "series": ["The residual resistivity of RhAl (CsCl type) with Si on sites of Al", "The residual resistivity of RhAl (CsCl type) with defects, about 12 for each 100 of all the crystal's sites", "The residual resistivity of aluminides with Si on sites of Al, about 12 for each 100 of all the crystal's sites"], "method": "The Kubo–Greenwood formula, summed by our own script on the levels and velocities of plane-wave PAW DFT in VASP 6.6.1, in r²SCAN, PBEsol and LDA, all on structures that PBEsol relaxed at 400 eV on 2×2×2 k-points. Each method has one self-consistent run on each cell, on 8 other inequivalent k-points, at 400 eV, with a Gaussian smearing of 0.1 eV and the PBE PAW datasets Al, Si and Rh. The runs have no spin, and no moments were tried. A periodic cell conducts perfectly by itself, so each one's conductivity, as a mean over directions, was summed with an added scattering rate η of 0.1 to 0.5 eV (a Lorentzian's half width), and fitted to 1/(ρ + aη) + cη. The result is the cells' mean ρ, and the extrapolation is our own. The atoms are at rest, so it leaves out phonons, as well as grain boundaries, surfaces, spin–orbit coupling and localisation beyond the cell.", "structures found by": "Three supercells of different shapes each had 106 Rh and 106 Al sites. In each, 25 random Al atoms were replaced by Si. Each cell was shaken and relaxed on the learned potential PET-MAD, and PBEsol then relaxed its atoms and its cell. The disorder is frozen in, and wasn't annealed. We didn't calculate whether the crystal would hold so much, or would hold it in this form, so a real film may instead have other defects, clusters or a second phase.", "our tests": "We compared about 680 of our results with about 3 defects for each 100 sites, in PBEsol, with the dilute limit by another method and program, which they needn't match exactly. In hosts with ample carriers, about 530 defects with no spin gave a median of 0.99 times that limit, with four fifths between 0.78 and 1.22 times, and all between 0.3 and 2.5. Another 70 weak scatterers, whose limit is under 5 µΩ·cm, gave 0.8 to 2.3 times, and 34 that were run with spin 0.2 to 1.9. In semimetals and other hosts with few carriers, 46 gave 0.1 to 3.3 times. That leaves out the cases that we call unresolved and ten whose guests lay in another place, and no larger amount was compared. The functionals share these errors, so their spread is no bound on them.", "lab check": "This method narrowly passed its lab check on crystals. r²SCAN (or PBEsol, for three with moments) was off by a factor of 1.32 on average, where our limit for passing is 1.35, against the measured residual resistivities of 21 crystals with 2 to 26% of vacancies or solutes. It gave 0.6 to 1.3 times the measured value, but 3.5 times for one nitride whose perfect crystal is unstable. It put in the right order all ten pairs that differ only in amount, and whose measured values differ by over 20%. None had interstitials or exchanged atoms, and none was of NiAl, TiN, Ru, Mo, Rh or Ir.", "doubts": ["Some of these results are doubtful; see the notes after them."], "results": {"r²SCAN": {"the residual resistivity, in µΩ·cm": 12.6, "the same from each cell alone, µΩ·cm": [9.8, 11.3, 16.8], "the same from η of 0.2 to 0.6 eV, µΩ·cm": 15.5, "the same for the perfect crystal, which should give zero, µΩ·cm": 0.7, "states at the Fermi level, per eV and atom": 0.42, "the perfect crystal's states there": 0.23}, "PBEsol": {"the residual resistivity, in µΩ·cm": 12.3, "the same from each cell alone, µΩ·cm": [10, 10.7, 16.2], "the same from η of 0.2 to 0.6 eV, µΩ·cm": 15.5, "the same for the perfect crystal, which should give zero, µΩ·cm": 0.7, "states at the Fermi level, per eV and atom": 0.45, "the perfect crystal's states there": 0.25}, "LDA": {"the residual resistivity, in µΩ·cm": 12.3, "the same from each cell alone, µΩ·cm": [10.2, 10.5, 16.3], "the same from η of 0.2 to 0.6 eV, µΩ·cm": 15.5, "the same for the perfect crystal, which should give zero, µΩ·cm": 0.7, "states at the Fermi level, per eV and atom": 0.46, "the perfect crystal's states there": 0.25}}, "the methods' range, as % of their mean": 2, "the resistivity over the number of defects for each 100 of all the sites, µΩ·cm": {"r²SCAN": 1.1, "PBEsol": 1.0, "LDA": 1.0}, "the relaxed cells, in PBEsol": {"density, g/cm³": 8.28, "the perfect crystal's density, g/cm³": 8.22, "swelling over the perfect crystal with as many sites, % by volume (unsure by 0.5 points or more)": -0.5, "the largest principal strain of any cell against the perfect crystal, at equal volumes, % (unsure by up to 2 points)": 5.0, "rms move of the atoms from their sites, Å": 0.06, "shortest and typical distance from an atom of the first element to the nearest of the second, Å": {"Si–Si": [2.89, 3.02], "Si–Al": [2.77, 2.91], "Si–Rh": [2.43, 2.49], "Al–Al": [2.78, 2.88], "Al–Rh": [2.5, 2.55], "Rh–Rh": [2.73, 2.87]}}, "the first cell": {"vectors, Å": [[0.003, -11.58, 5.795], [3.129, -5.792, -11.592], [15.572, 2.886, 2.886]], "atoms, Å": [["Al", 4.68, -10.17, -7.29], ["Al", 4.68, -15.93, -4.37], ["Al", 4.67, -13.06, -4.39], ["Al", 4.66, -10.11, -1.43], ["Al", 4.68, -10.14, 1.45], ["Al", 4.67, -10.1, 4.36], ["Al", 4.68, -7.24, -4.33], ["Al", 4.67, -7.26, -1.46], ["Al", 4.69, -7.24, 1.47], ["Al", 4.69, -7.22, 4.37], ["Al", 4.71, -4.32, -7.23], ["Al", 4.7, -4.33, 1.51], ["Al", 7.78, -10.14, -7.24], ["Al", 4.68, -13.04, 1.42], ["Al", 4.66, -1.44, 1.49], ["Al", 7.8, -15.91, -4.34], ["Al", 7.79, -13.0, -4.34], ["Al", 7.83, -13.01, -1.52], ["Al", 7.82, -10.2, -4.35], ["Al", 7.77, -10.17, -1.5], ["Al", 7.79, -10.13, 1.4], ["Al", 7.81, -7.26, -7.29], ["Al", 7.77, -7.26, -1.45], ["Al", 7.8, -7.25, 1.44], ["Al", 7.81, -7.24, 4.33], ["Al", 7.8, -4.34, -7.3], ["Al", 7.81, -4.36, -1.43], ["Al", 7.79, -4.37, 1.43], ["Al", 7.81, -1.47, -1.45], ["Al", 10.92, -7.21, -7.19], ["Al", 10.92, -4.34, -10.11], ["Al", 10.93, -13.07, -1.44], ["Al", 10.92, -10.08, -4.35], ["Al", 10.88, -10.12, 1.46], ["Al", 10.92, -10.15, 4.35], ["Al", 10.94, -7.23, -4.36], ["Al", 10.9, -7.22, -1.49], ["Al", 10.89, -7.25, 1.43], ["Al", 10.91, -7.25, 4.34], ["Al", 14.06, -13.05, -4.34], ["Al", 10.91, -4.36, -7.22], ["Al", 10.9, -4.41, -4.37], ["Al", 10.86, -4.36, -1.46], ["Al", 10.9, -4.34, 1.44], ["Al", 10.94, -4.33, 4.31], ["Al", 10.87, -1.45, -1.42], ["Al", 10.89, -1.45, 1.45], ["Al", 14.02, -7.24, -7.26], ["Al", 10.87, 1.43, 1.44], ["Al", 14.04, -13.02, -1.41], ["Al", 14.03, -10.15, -1.41], ["Al", 14.02, -10.17, 1.43], ["Al", 14.0, -10.16, 4.28], ["Al", 14.03, -7.22, -4.35], ["Al", 14.04, -7.24, -1.46], ["Al", 14.02, -7.26, 1.42], ["Al", 14.01, -7.25, 4.33], ["Al", 14.0, -7.24, 7.23], ["Al", 14.04, -4.34, -7.23], ["Al", 14.05, -4.31, -4.31], ["Al", 14.01, -4.32, -1.49], ["Al", 14.02, -4.38, 1.42], ["Al", 14.01, -4.39, 4.3], ["Al", 14.03, -1.46, -4.33], ["Al", 13.98, -1.5, -1.54], ["Al", 17.13, -4.32, -7.23], ["Al", 17.15, -13.06, -1.47], ["Al", 17.12, -10.12, 1.48], ["Al", 1.56, -13.03, 1.51], ["Al", 17.11, -7.25, -1.45], ["Al", 1.56, -10.13, -1.44], ["Al", 1.57, -10.15, 1.47], ["Al", 1.56, -10.15, 4.35], ["Al", 17.16, -4.35, -4.38], ["Al", 1.57, -7.21, -1.42], ["Al", 1.55, -7.22, 1.45], ["Al", 4.7, -13.04, -7.26], ["Al", 1.57, -4.28, -1.42], ["Al", 1.58, -4.33, 1.4], ["Al", 1.57, -1.5, -1.45], ["Al", 4.67, -7.27, -10.23], ["Si", 4.67, -13.04, -1.45], ["Si", 4.66, -10.14, -4.36], ["Si", 4.68, -7.25, -7.27], ["Si", 4.7, -4.35, -4.41], ["Si", 4.73, -4.39, -1.41], ["Si", 4.71, -1.39, -1.44], ["Si", 7.79, -10.13, 4.34], ["Si", 7.79, -7.32, -4.37], ["Si", 10.95, -13.02, -4.34], ["Si", 7.81, -4.35, -4.37], ["Si", 10.94, -10.12, -7.24], ["Si", 7.77, -12.99, 1.42], ["Si", 7.79, -1.44, 1.46], ["Si", 10.92, -10.12, -1.47], ["Si", 10.91, -1.47, -4.36], ["Si", 14.01, -10.12, -4.34], ["Si", 17.17, -10.18, -4.4], ["Si", 14.0, -1.51, 1.38], ["Si", 14.0, -1.45, 4.33], ["Si", 13.98, 1.49, 1.44], ["Si", 17.14, -10.14, -1.42], ["Si", 17.14, -7.21, -4.33], ["Si", 17.16, -4.38, -1.44], ["Si", 17.17, -1.46, -4.39], ["Si", 1.52, -4.22, -4.2], ["Rh", 18.56, -8.66, -5.8], ["Rh", 15.53, 2.87, 2.87], ["Rh", 3.02, -14.41, -5.77], ["Rh", 3.13, -14.45, -2.84], ["Rh", 3.03, -11.57, -5.82], ["Rh", 3.12, -11.6, -2.95], ["Rh", 3.16, -11.65, -0.04], ["Rh", 3.18, -11.64, 2.92], ["Rh", 3.09, -8.71, -8.7], ["Rh", 3.14, -8.71, -5.82], ["Rh", 3.12, -8.68, -2.96], ["Rh", 3.11, -8.69, -0.01], ["Rh", 3.13, -8.7, 2.9], ["Rh", 3.15, -5.79, -8.65], ["Rh", 3.22, -5.83, -5.82], ["Rh", 3.08, -5.75, -2.99], ["Rh", 3.17, -5.75, -0.05], ["Rh", 3.12, -5.79, 2.89], ["Rh", 3.03, -3.02, -5.75], ["Rh", 3.38, -2.98, -2.88], ["Rh", 3.29, -2.89, -0.07], ["Rh", 3.16, -0.02, -0.01], ["Rh", 6.26, -14.47, -5.78], ["Rh", 6.18, -14.44, -2.85], ["Rh", 6.16, -11.53, -5.76], ["Rh", 6.09, -11.57, -2.9], ["Rh", 6.24, -11.66, -0.02], ["Rh", 6.28, -11.62, 2.91], ["Rh", 6.16, -8.66, -8.69], ["Rh", 6.17, -8.65, -5.8], ["Rh", 6.23, -8.68, -2.97], ["Rh", 6.23, -8.71, -0.01], ["Rh", 6.29, -8.73, 2.92], ["Rh", 6.32, -8.68, 5.8], ["Rh", 6.17, -5.81, -8.66], ["Rh", 6.24, -5.79, -5.74], ["Rh", 6.19, -5.72, -2.93], ["Rh", 6.21, -5.77, -0.03], ["Rh", 6.29, -5.77, 2.93], ["Rh", 6.31, -2.93, -5.74], ["Rh", 6.29, -2.92, -2.93], ["Rh", 6.23, -2.86, -0.03], ["Rh", 6.33, -2.89, 2.89], ["Rh", 6.27, -0.01, -0.03], ["Rh", 9.41, -14.45, -2.92], ["Rh", 9.49, -11.58, -5.79], ["Rh", 9.51, -11.57, -2.89], ["Rh", 9.35, -11.63, 0.02], ["Rh", 9.3, -11.62, 2.86], ["Rh", 9.34, -8.69, -5.81], ["Rh", 9.32, -8.69, -2.92], ["Rh", 9.37, -8.74, -0.06], ["Rh", 9.31, -8.73, 2.91], ["Rh", 9.3, -8.68, 5.8], ["Rh", 9.4, -5.81, -8.72], ["Rh", 9.22, -5.8, -5.77], ["Rh", 9.22, -5.82, -2.97], ["Rh", 9.34, -5.8, -0.02], ["Rh", 9.33, -5.77, 2.92], ["Rh", 9.32, -2.89, -5.75], ["Rh", 9.25, -2.89, -2.97], ["Rh", 9.28, -2.87, 0.03], ["Rh", 9.29, -2.9, 2.91], ["Rh", 9.27, 0.01, -0.02], ["Rh", 12.48, -14.45, -2.91], ["Rh", 12.48, -11.57, -5.77], ["Rh", 12.5, -11.56, -2.92], ["Rh", 12.36, -11.59, -0.02], ["Rh", 12.39, -11.63, 2.86], ["Rh", 12.52, -8.74, -5.8], ["Rh", 12.5, -8.73, -2.91], ["Rh", 12.42, -8.72, -0.05], ["Rh", 12.44, -8.7, 2.88], ["Rh", 12.47, -8.71, 5.81], ["Rh", 12.46, -5.82, -8.72], ["Rh", 12.52, -5.79, -5.81], ["Rh", 12.49, -5.79, -2.91], ["Rh", 12.46, -5.8, -0.02], ["Rh", 12.45, -5.79, 2.89], ["Rh", 12.43, -5.73, 5.85], ["Rh", 12.44, -2.88, -5.77], ["Rh", 12.31, -2.89, -2.92], ["Rh", 12.48, -2.88, 0.0], ["Rh", 12.53, -2.84, 2.89], ["Rh", 12.5, 0.0, 0.03], ["Rh", 12.49, -0.01, 2.87], ["Rh", 15.59, -14.5, -2.91], ["Rh", 15.6, -11.51, -2.91], ["Rh", 15.7, -11.59, 0.0], ["Rh", 15.65, -11.64, 2.9], ["Rh", 15.66, -8.69, -5.77], ["Rh", 15.69, -8.73, -2.98], ["Rh", 15.63, -8.72, -0.05], ["Rh", 15.58, -8.71, 2.89], ["Rh", 15.53, -8.73, 5.81], ["Rh", 15.68, -5.85, -5.81], ["Rh", 15.68, -5.78, -2.92], ["Rh", 15.62, -5.76, -0.04], ["Rh", 15.58, -5.79, 2.88], ["Rh", 15.54, -5.78, 5.81], ["Rh", 15.63, -2.88, -5.75], ["Rh", 15.87, -2.87, -2.84], ["Rh", 15.63, -2.87, -0.02], ["Rh", 15.51, -2.84, 2.88], ["Rh", 15.43, -0.03, 0.02], ["Rh", 15.37, -0.03, 2.85]]}, "notes_on_the_results": {"doubts": ["In r²SCAN, PBEsol and LDA the cells differ so much that the value is over 15% unsure.", "In r²SCAN, PBEsol and LDA a higher range of η moves the value by over 20%.", "A cell changed its shape by 5%, which a film's surroundings might not allow."]}, "run_times": ["relaxations with the learned potential PET-MAD, and not DFT, 4 runs (212 atoms): 18 to 36 s each on 4 vCPUs (AMD EPYC, Intel Xeon).", "PBEsol relaxation, in VASP, 6 runs (212 atoms): 643 to 4,844 s each on 32 vCPUs (AMD EPYC, Intel Xeon).", "r²SCAN single point with optical matrix elements, in VASP, 6 runs (212 atoms): 1,139 to 5,238 s each on 32 vCPUs (AMD EPYC, Intel Xeon).", "PBEsol single point with optical matrix elements, in VASP, 6 runs (212 atoms): 793 to 2,042 s each on 32 vCPUs (AMD EPYC, Intel Xeon).", "LDA single point with optical matrix elements, in VASP, 6 runs (212 atoms): 850 to 3,191 s each on 32 vCPUs (AMD EPYC, Intel Xeon)."]}